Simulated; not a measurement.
{"formula": "Mg4NiO5", "space_group": "C2/m", "property": "relaxed structure and formation energy", "method": {"name": "r²SCAN+U (U = 2.4 eV on Ni)", "program": "dft", "known_error": "On oxides and halides with a U in our tests, it missed measured formation enthalpies by 0.03 eV per atom and volumes by 1% on average. Its competing phases and elements may have used any of our builds. Put on one zero, their energies agreed within 0.13 meV per atom in nine of ten, but about one magnetic run in fifty ended in another state."}, "notes": ["A learned potential took the relaxation's first steps, and DFT finished it. No distortion of lower symmetry was looked for, except any that an order of spins or orbitals brings, so the crystal may be unstable against one.", "The hull is built from a list of measured and predicted phases of these elements, in the same method. Most of those were relaxed by a learned potential and then loosely by DFT, which in a few left the potential's cell as it was.", "The energies of the metals with a U, and of O₂, F₂ and Cl₂, each have a shift that is fitted to measured formation enthalpies.", "A label such as Mg1 counts that element's sites, in the structure's order.", "The formation energy is relative to hcp Mg, Ni's fitted energy and O₂'s fitted energy.", "Our list of phases has no other structure of this formula, so none was compared.", "In our tests on oxides of divalent Mn or Ni, the gap in r²SCAN with a U was mostly too narrow, by up to 1.8 eV.", "r²SCAN+U can choose the wrong magnetic order, or give one to a crystal that really has none."], "caution": "Some of these results are doubtful; see the notes after them.", "structure": {"cell": {"a": 9.839, "b": 2.972, "c": 7.266, "beta": 119.47}, "sites": [["Mg", "4i", 0.202, 0, 0.8004], ["Mg", "4i", 0.4017, 0, 0.6031], ["Ni", "2a", 0, 0, 0], ["O", "2c", 0, 0, 0.5], ["O", "4i", 0.2006, 0, 0.3014], ["O", "4i", 0.3985, 0, 0.1004]], "relaxed_in": "r²SCAN+U (U = 2.4 eV on Ni)", "before_relaxation": {"source": "a calculated one from the Alexandria database", "space_group": "C2/m", "cell": {"a": 9.947, "b": 3.003, "c": 7.346, "beta": 119.46}, "sites": [["Mg", "4i", 0.202, 0, 0.8003], ["Mg", "4i", 0.4016, 0, 0.603], ["Ni", "2a", 0, 0, 0], ["O", "2c", 0, 0, 0.5], ["O", "4i", 0.2004, 0, 0.3012], ["O", "4i", 0.3987, 0, 0.1002]]}}, "values": {"formation_energy_eV_per_atom": -2.689, "energy_above_hull_meV_per_atom": 6, "band_gap_eV": 4.01, "gap_is_direct": false, "least_direct_gap_eV": 4.56, "density_g_per_cm3": 4.23, "volume_Å3_per_atom": 9.25, "magnetic_order": "ferromagnetic", "kind_of_order_is_decided_in_this_method": false, "net_moment_μB_per_formula_unit": 2.0, "dimensions_of_bonding": 3, "is_polar": false, "nearest_neighbours_Å": {"Mg–O": 2.08, "Ni–O": 2.11}, "neighbours": {"Mg1": "6 O at 2.08 to 2.11 Å [MgO₆ octahedron]", "Mg2": "6 O (1 at 2.08, 4 at 2.10 and 1 at 2.11 Å) [MgO₆ octahedron]", "Ni": "6 O at 2.11 Å [NiO₆ octahedron]", "O1": "6 Mg (4 at 2.10 and 2 at 2.11 Å)", "O2": "5 Mg (2 at 2.09, 2 at 2.10 and 1 at 2.11 Å) and 1 Ni at 2.11 Å", "O3": "4 Mg (2 at 2.08 and 2 at 2.10 Å) and 2 Ni at 2.11 Å"}, "shortest_distances_of_other_pairs_Å": {"Mg–Mg": 2.95, "Mg–Ni": 2.95, "Ni–Ni": 2.97}, "lowest_mixture_of_other_formulas": [{"formula": "Mg3NiO4", "space_group": "Pm-3m", "share_of_atoms": 0.8, "formation_energy_eV_per_atom": -2.607, "structure_is_from": "the Materials Project"}, {"formula": "MgO", "space_group": "Fm-3m", "share_of_atoms": 0.2, "formation_energy_eV_per_atom": -3.047, "structure_is_from": "the Materials Project"}], "energy_above_that_mixture_meV_per_atom": 6}, "notes_on_the_results": {"notes": ["Another state ties with parallel spins, which are shown by convention.", "Through its 6 O, Mg1 shares edges with 9 Mg and 3 Ni, and corners with 4 Mg (Mg–O–Mg 179 to 180°) and 2 Ni. Through its 6 O, Mg2 shares edges with 10 Mg and 2 Ni, and corners with 5 Mg (Mg–O–Mg 179 to 180°) and 1 Ni. Through its 6 O, Ni shares edges with 10 Mg and 2 Ni, and corners with 6 Mg.", "The relaxed crystal is itself among the listed phases, one from Alexandria.", "The magnetic order is undecided, since the lowest states are too close to rank with confidence.", "The gap depends on the order: in r²SCAN+U and on the same k-points, another state, with opposed spins and no net moment, has a gap that is 0.05 eV wider.", "Occupations of the d shells' natural orbitals, out of 1 for each spin, with U = 2.4 eV on Ni: Ni, majority 1.00 × 5 and minority 1.00 × 3, 0.15 × 2.", "The band gap runs from the top of the valence bands at the zone-boundary point k = (1, 0, −0.5) in the majority spin to the bottom of the conduction bands at a point near k = (0.99, 0.21, −0.5) in the other. The least direct gap within one spin lies at a point near k = (0.67, 0, −0.44). Here k is in the reciprocal axes of the conventional cell."]}, "run_times": {"relaxation_and_ground_state": ["The learned potential PET-OMat, first guess at the structure, which DFT may not use (10 atoms): 6 s on 4 vCPUs (Intel Xeon).", "r²SCAN+U single point, 11 runs: from 5 s (10 atoms, 81 k-points, light settings) to 10 s (20 atoms, 40 k-points, spin-polarised, light settings) on 4 vCPUs (AMD EPYC), summing to 85 s.", "r²SCAN+U single point, 4 runs (spin-polarised): from 10 s (10 atoms, 432 k-points) to 13 s (20 atoms, 216 k-points) on 16 vCPUs (AMD EPYC), summing to 48 s.", "r²SCAN+U relaxation (10 atoms, 108 k-points, spin-polarised, 5 steps): 5 s on 16 vCPUs (AMD EPYC).", "r²SCAN+U single point with band energies, 3 runs (10 atoms, 432 k-points, spin-polarised): from 10 s (bands at 42 k-points) to 14 s (bands at 219 k-points) on 16 vCPUs (AMD EPYC), summing to 34 s.", "Together these used 29 vCPU-minutes."]}}